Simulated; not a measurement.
{"property": "cleavage", "host": "Nb", "host_structure": "bcc", "plane": "(1 1 1)", "series": ["The cleavage of bcc Nb", "The cleavage of bcc crystals on (1 1 1)"], "definition": "The work of separation is the energy to part the crystal at a cut, per unit area, and so is the sum of the two new faces' energies. The rigid one moves the two sides apart with no atom relaxed, and the traction is its slope with the opening. The cut is the one with the lowest relaxed work that was found in the plane's own cell, and the lowest work also counts any wider cell that was searched. Griffith's toughness is the stress intensity at which a sharp mode-I crack on this plane releases the lowest work, by anisotropic elasticity in plane strain. It is given as a range over the directions of the crack's front. It leaves out lattice trapping and plastic flow, so a ductile metal's real toughness is far higher. The z axis is the plane's normal, so a slab's upper face is (1 1 1).", "method": "r²SCAN in VASP 6.6.1 (a patched build), on 17 atoms that are 16.2 Å thick, in a cell of 4.67 × 4.67 Å at 60°, with about 12.5 Å of vacuum once they're apart. The learned potential PET-MAD ranked 1 cut of the plane's own cell, and searched the lowest for other forms, in 32 relaxations from shakes and bursts of heat. It searched 1 doubled cell likewise, for reconstructions and stepped cuts, in 55 more. r²SCAN then relaxed the starts that are listed, and every value and structure here is DFT's. No atom was added or removed, and a reconstruction of a longer period would be missed. Proposed forms in which a layer peels off, or a whole dense plane of a clean face slides onto other sites, were left out, since in a metastable crystal they begin another phase. The slab's middle, with 5 of its atoms, was held as in the crystal. The rest was relaxed on 64 k-points, and the energy is on 144 k-points, with Methfessel–Paxton smearing of 0.16 eV and, where its faces differ, a dipole correction. A relaxation had that only if the slab has a gap and its two vacuum levels differ by over 1 eV. The closed cell has the same points in the plane, and its cut was opened by lengthening its third vector, with fewer points along that as it opens, which can move the curve's tail by up to 3% of the work. All values are from plane waves to 600 eV and the PAW dataset Nb_sv_GW. Stresses were corrected for the basis's Pulay stress. Moments, parallel on each face, were tried on any d elements among the atoms that lose bonds. A magnetic state is given if it's over 4 meV lower, so where moments are just setting in, a traction can be too high by a few per cent of the peak. PBEsol, RPBE and r²SCAN+rVV10 repeated the key energies, and the traction at r²SCAN's peak, as single points on its structures, strained to their own lattices, but for r²SCAN+rVV10, which is on r²SCAN's. The other functionals had the starting moments of r²SCAN's magnetic states, and tried no others. Bader's charges are from critic2. Neighbours are listed out to 3.49 Å, or to 1.22 times the nearest one's distance if that is more, and gaps are those on the k-mesh. There is no spin–orbit coupling, zero-point motion or temperature.", "known_errors": "The main method missed its check against published measurements, most of them taken from abstracts or at second hand: Griffith's toughness was off by 64% (1.3 MPa√m) at the median of 12 measured planes of metallic crystals, and too low in 9, as plastic flow adds to the real one, and the order was right in 60% of the pairs whose measurements differ by over 30%. The plane of lowest toughness was one that is seen to cleave most readily in 36 of 47 crystals. In a sample of planes, a finer k-mesh or a thicker slab moved the work by under 1%, but by 3% where a face reconstructs deeply. Single points in a second code, our DFT code, on the same structures gave most works within 2%, and all within about 4%. With dispersion a slab still attracts its images: twice the vacuum raised such functionals' works by up to 0.013 J/m², which is 3% of a layered crystal's. A harder search of the wider cells was then added wherever a wider form competes, except in metallic elements, but such a plane may have a still lower one. The traction is that of the cut of the lowest rigid work, and on the learned potential another cut's peak is over 10% lower in 4% of planes.", "doubts": ["Some of these results are doubtful; see the notes after them."], "rigid_work_of_separation_J_per_m2": {"r2SCAN": 5.58, "PBEsol": 5.97, "RPBE": 5.05, "r2SCAN+rVV10": 6.14}, "relaxed_work_of_separation_J_per_m2": {"r2SCAN": 5.02, "PBEsol": 5.28, "RPBE": 4.42, "r2SCAN+rVV10": 5.56}, "agreement_on_the_lowest_work": "The methods span 1.14 J/m², or 22% of their mean size.", "peak_traction_GPa": {"r2SCAN": 30.1, "PBEsol": 31.1, "RPBE": 27.0, "r2SCAN+rVV10": 31.4}, "agreement_on_the_traction": "The methods span 4.4 GPa, or 15% of their mean size.", "opening_at_the_peak_r2SCAN_ang": 0.87, "Griffith_toughness_r2SCAN_MPa_sqrt_m": [0.6, 0.62], "stiffness_along_the_normal_r2SCAN_GPa": 188, "cut": {"bonds_broken_in_the_cell": "6 Nb–Nb of 2.86 Å, 6 Nb–Nb of 3.30 Å", "outermost_atoms": "1 Nb on both faces", "gap_between_its_atomic_planes_ang": 0.95, "bonds_broken_per_nm2": 63.5, "rigid_work_per_broken_bond_r2SCAN_eV": 0.55}, "perfect_crystal_r2SCAN": {"space_group": "Im-3m (229)", "conventional_cell_to_which_the_indices_refer": {"a_ang": 3.303}, "atoms": [{"element": "Nb", "neighbours_ang": "8 Nb at 2.861, 6 Nb at 3.303", "bader_charge_e": 0.0}]}, "rigid_opening_r2SCAN": {"columns": ["opening_ang", "energy_J_per_m2", "traction_GPa", "largest_moment_muB"], "rows": ["0 | 0.0 | 0.16 | –", "0.15 | 0.078 | 9.84 | –", "0.3 | 0.286 | 17.7 | –", "0.45 | 0.599 | 23.6 | –", "0.6 | 0.985 | 27.6 | –", "0.8 | 1.565 | 30.0 | –", "0.87 | 1.775 | 30.1 | –", "1.05 | 2.31 | 29.1 | –", "1.4 | 3.246 | 23.6 | 0.38", "1.9 | 4.178 | 14.0 | 0.96", "2.6 | 4.885 | 7.13 | 1.12", "3.6 | 5.336 | 2.63 | 1.16", "apart | 5.582 | – | 1.17"]}, "starts_on_the_coarser_mesh_r2SCAN": [{"start": "the rigid cut", "work_J_per_m2": 5.03}, {"start": "a trial of moments", "work_J_per_m2": 5.02, "ended": "as the one given"}, {"start": "a shake of the best", "work_J_per_m2": 5.02}, {"start": "the potential's lowest", "cells": 2, "cut": "another, which is stepped", "work_J_per_m2": 5.09}], "relaxed_slab_r2SCAN": {"work_function_eV": 3.88, "moment_muB_per_cell": 1.05, "outermost_atoms_of_either_face": [{"element": "Nb", "depth_ang": 0.0, "moved_outwards_ang": -0.37, "moved_sideways_ang": 0.0, "neighbours_ang": "1 Nb at 2.571, 3 Nb at 2.780, 3 Nb at 3.082", "bader_charge_e": -0.15, "moment_muB": 0.36}, {"element": "Nb", "depth_ang": 0.67, "moved_outwards_ang": -0.09, "moved_sideways_ang": 0.0, "neighbours_ang": "4 Nb at 2.782, 3 Nb at 2.819, 3 Nb at 3.299", "bader_charge_e": -0.21, "moment_muB": 0.13}, {"element": "Nb", "depth_ang": 1.49, "moved_outwards_ang": 0.04, "moved_sideways_ang": 0.0, "neighbours_ang": "3 Nb at 2.819, 3 Nb at 2.906, 1 Nb at 2.928, 3 Nb at 3.082, 3 Nb at 3.340", "bader_charge_e": 0.21, "moment_muB": -0.13}], "structure": {"cell_ang": [[4.672, 0.0, 0.0], [2.336, 4.046, 0.0], [0.0, 0.0, 27.8]], "atoms_ang": ["Nb 2.336 1.349 6.624", "Nb 4.672 2.697 7.296", "Nb 7.008 4.046 8.114", "Nb 9.343 5.394 9.195", "Nb 11.679 6.743 10.085", "Nb 14.015 8.092 11.043", "Nb 16.351 9.440 11.972", "Nb 18.687 10.789 12.925", "Nb 21.023 12.137 13.879", "Nb 23.358 13.486 14.832", "Nb 25.694 14.835 15.786", "Nb 28.030 16.183 16.715", "Nb 30.366 17.532 17.673", "Nb 32.702 18.880 18.562", "Nb 35.038 20.229 19.643", "Nb 37.373 21.578 20.462", "Nb 39.709 22.926 21.133"]}}, "notes_on_the_results": {"doubts": ["From either of two starts, a single point for PBEsol's value kept under half the moments of the state that it repeats, so it may be another magnetic state's.", "From either of two starts, a single point for RPBE's value kept under half the moments of the state that it repeats, so it may be another magnetic state's.", "r²SCAN gave the host's atoms at the faces moments of up to 1.17 μB, though the crystal isn't a magnet. It tends to overstate metals' magnetism."]}, "run_times": ["r²SCAN relaxation of the crystal, in VASP (1 atoms): 208 s on 16 vCPUs (AMD EPYC).", "a search of cuts and their faces on the learned potential PET-MAD (17 atoms): 77 s on 16 vCPUs (AMD EPYC).", "r²SCAN relaxation of a slab, in VASP, 2 runs (17 atoms): 2,359 to 2,484 s each on 16 vCPUs (AMD EPYC).", "r²SCAN relaxation of a slab, from a shake, in VASP (17 atoms): 13,285 s on 16 vCPUs (AMD EPYC).", "r²SCAN single point of the closed cell, in VASP (17 atoms): 571 s on 16 vCPUs (Intel Xeon).", "r²SCAN single point of a slab, in VASP, 2 runs (17 atoms): 2,031 to 2,396 s each on 16 vCPUs (Intel Xeon).", "r²SCAN single point of a partly opened cut, in VASP, 11 runs (17 atoms): 1,092 to 5,745 s each on 16 vCPUs (AMD EPYC, Intel Xeon).", "PBEsol relaxation of the crystal, in VASP (1 atoms): 25 s on 16 vCPUs (AMD EPYC).", "PBEsol single point of the closed cell, in VASP (17 atoms): 278 s on 16 vCPUs (Intel Xeon).", "PBEsol single point of a slab, in VASP, 4 runs (17 atoms): 1,111 to 1,951 s each on 16 vCPUs (AMD EPYC, Intel Xeon).", "PBEsol single point of a partly opened cut, in VASP (17 atoms): 540 s on 16 vCPUs (Intel Xeon).", "RPBE relaxation of the crystal, in VASP (1 atoms): 26 s on 16 vCPUs (AMD EPYC).", "RPBE single point of the closed cell, in VASP (17 atoms): 302 s on 16 vCPUs (AMD EPYC).", "RPBE single point of a slab, in VASP, 4 runs (17 atoms): 753 to 1,920 s each on 16 vCPUs (AMD EPYC).", "RPBE single point of a partly opened cut, in VASP (17 atoms): 649 s on 16 vCPUs (Intel Xeon).", "r²SCAN+rVV10 single point of the closed cell, in VASP (17 atoms): 655 s on 16 vCPUs (AMD EPYC).", "r²SCAN+rVV10 single point of a slab, in VASP, 2 runs (17 atoms): 2,008 to 2,673 s each on 16 vCPUs (AMD EPYC).", "r²SCAN+rVV10 single point of a partly opened cut, in VASP (17 atoms): 1,687 s on 16 vCPUs (AMD EPYC).", "a search of faces in a wider cell on the learned potential PET-MAD (34 atoms): 228 s on 16 vCPUs (Intel Xeon).", "r²SCAN relaxation of a slab, in VASP, 2 runs (34 atoms): 3,982 to 4,815 s each on 32 vCPUs (AMD EPYC).", "r²SCAN phonons and stiffness of the unstrained crystal, in VASP (32 atoms): 2,210 s on 32 vCPUs (AMD EPYC)."]}